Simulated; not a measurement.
{"title": "PF₃ breaking its P–F bond, on bare amorphous HfO₂", "sort": "an etchant's dissociation", "process": "chemical etching, by neutral molecules or atoms in a vacuum, with no ions, light or solvent", "equation": "the surface + PF₃(g) → F (on 1 Hf) + PF₂ (on 1 O)", "notation": "A star marks an atom that is bound to the rest of the solid, a dot a dangling bond, and (g) one molecule or atom in the gas.", "surface": "bare amorphous HfO₂.", "molecules": ["PF₃, phosphorus trifluoride"], "series": [{"series": "A molecule breaks one of its bonds on a bare surface (the surface: bare amorphous HfO₂)", "what_changes": "the etchant", "here": "PF₃"}, {"series": "A molecule breaks one of its bonds on a bare surface (the etchant: PF₃)", "what_changes": "the surface and its site", "here": "bare amorphous HfO₂"}], "method": {"slab": "The slab was cut from a glass that the learned potential PET-MAD-S 1.6 quenched from the melt, and that r²SCAN+rVV10 relaxed to zero stress. Its lower part is held, and carries three split water molecules. That potential placed the water, and annealed the slab, and r²SCAN+rVV10 then chose among several forms. For this record DFT relaxed all but the 49 held atoms of the slab's 93 (Hf₂₈H₆O₅₉), in a periodic cell of 11.05 by 10.82 Å at 92° (1.19 nm²) that is 27.5 Å high.", "dft": "Plane-wave PAW DFT, with a cutoff of 570 eV (around which the plane waves fade out), the Γ point alone, Gaussian smearing of 0.01 eV and a dipole correction. Each gas is one molecule in a box, at the same cutoff. Structures were converged on r²SCAN+rVV10's own forces, to 0.03 eV/Å unless a doubt says otherwise, by our optimiser, in which a learned potential only chooses the next point. Each energy is then a single point with a search for lower electronic states, magnetic ones included. The values in HSE06-D3(BJ), rev-vdW-DF2, RPBE and ωB97M-V are such single points on r²SCAN+rVV10's structures, and not those methods' own minima or saddles. RPBE has no dispersion term, so can put a state that dispersion binds, as it does a large adsorbed molecule, far too high.", "search": "Paths were searched with the potential PET-MAD (PET-MAD-S 1.6, learned from r²SCAN without spin), with D3(BJ) added. From 16 choices of reacting atoms it relaxed 112 poses with the bonds half made, tried to climb from 22 of them to saddles, and drove the bonds from 10 other starts, and found 5 paths, repeats included. 4 of the lowest paths were then tried in DFT. The record gives one that runs downhill from the gas if there is one, and otherwise the lowest, preferring those without side reactions. Each saddle has a negative curvature in DFT, and was followed down on both sides. A lower path, or another reaction altogether, may exist. Any barrier between the gas and the path's start wasn't searched for in DFT. Beside those counts, a second search from 40 new starts, with another learned potential, offered DFT one further path. The lowest product was sought from poses of the whole gas, and then by 650 relaxations in another learned potential, with the fragments set down at random sites or as in like cases' products. DFT relaxed 5 of the forms that those searches gave. The times that are listed leave out those searches' runs on the potentials.", "zero_point_terms": "They are harmonic, from the vibrations of 14 atoms at and around the reacting bonds, with all the others held.", "warnings": "The optimiser's points go through the program's interface for dynamics, which can warn of a trajectory's energy whenever the search jumps to an unrelated structure. A real change of electronic state at a given structure shows against its single point, and is then listed as a doubt."}, "known_errors": ["This sort of step hasn't been checked against measurements. Where 17 saddles from the same search were set against experiments, mostly for small molecules on silicon and metals, r²SCAN+rVV10's energy from the gas was off by 0.38 eV on average (70% of their mean size), and too low in 16.", "In a random 44 steps with a whole barrier, a harder search from another seed moved that by a mean 0.04 eV (3%), and lowered no highest saddle by over 0.05 eV, but in two it found only a barrier 0.3 or 0.5 eV (5 or 48%) higher. Of eight with a partial or stray path, it lowered one by 1.05 eV (75% of those barriers' mean). Of 11 with no barrier, it gave a saddle in one. ", "Energies are electronic ones, extrapolated to no smearing, with no zero-point, thermal or entropy terms and no spin–orbit coupling. They hold for this slab and coverage, and the slab's size wasn't varied for this case.", "The usual search tries only some starts, at nearby pairs of sites, so for a dissociation it can miss a much easier route, such as an attack from another side or by a farther atom."], "doubts": ["This is one patch of 1.2 nm² of one glass, whose sites differ from each other and from other patches'.", "Some of these results are doubtful; see the notes after them."], "reacting_bonds": {"mechanism_searched": "One P–F bond parts. The halves were drawn towards open atoms of the surface, but are free to end anywhere, or to part further.", "site_and_mechanism": "with F drawn to Hf and P to O", "bonds_to_break": ["F95–P94"], "pairs_that_the_search_drew_together": ["Hf79–F95", "O72–P94"]}, "outcome": "One saddle was found on the path. The lowest product found with no other bond of the gas parted is F (on 1 Hf) + PF₂ (on 1 Hf and 1 O).", "values": [{"quantity": "barrier", "definition": "The energy of the saddle less that of the path's start.", "eV": {"r²SCAN+rVV10": 0.11, "HSE06-D3(BJ)": 0.17, "rev-vdW-DF2": 0.16, "RPBE": 0.35, "ωB97M-V": 0.14}, "agreement": "The slab's 4 methods with dispersion span 0.06 eV, or 55% of r²SCAN+rVV10's value.", "zero_point_term_to_add_eV": {"r²SCAN+rVV10": -0.02}}, {"quantity": "saddle's energy from the gas", "definition": "The energy of the saddle less that of the reactants apart. It's negative where the saddle lies below the gas's level.", "eV": {"r²SCAN+rVV10": -0.76, "HSE06-D3(BJ)": -0.64, "rev-vdW-DF2": -0.53, "RPBE": 0.32, "ωB97M-V": -0.73}, "agreement": "The slab's 4 methods with dispersion agree on the sign, and span 0.23 eV, or 30% of r²SCAN+rVV10's value. RPBE, without dispersion, has the opposite sign to r²SCAN+rVV10.", "zero_point_term_to_add_eV": {"r²SCAN+rVV10": 0.0}}, {"quantity": "reverse barrier", "definition": "The energy of the saddle less that of the path's end.", "eV": {"r²SCAN+rVV10": 1.4, "HSE06-D3(BJ)": 1.47, "rev-vdW-DF2": 1.32, "RPBE": 1.49, "ωB97M-V": 1.45}, "agreement": "The slab's 4 methods with dispersion span 0.15 eV, or 11% of r²SCAN+rVV10's value.", "zero_point_term_to_add_eV": {"r²SCAN+rVV10": -0.02}}, {"quantity": "adsorption energy", "definition": "The energy of the path's start less that of the reactants apart. It's negative where the gas binds, before it reacts. Only places near the reacting sites were searched.", "eV": {"r²SCAN+rVV10": -0.87, "HSE06-D3(BJ)": -0.81, "rev-vdW-DF2": -0.69, "RPBE": -0.03, "ωB97M-V": -0.87}, "agreement": "The slab's 4 methods with dispersion agree on the sign, and span 0.18 eV, or 21% of r²SCAN+rVV10's value.", "zero_point_term_to_add_eV": {"r²SCAN+rVV10": 0.02}}, {"quantity": "reaction energy", "definition": "The energy of the path's end less that of the reactants apart. It's negative where the step releases energy. The product is the minimum in which this path ends, and may not be the lowest.", "eV": {"r²SCAN+rVV10": -2.16, "HSE06-D3(BJ)": -2.11, "rev-vdW-DF2": -1.85, "RPBE": -1.17, "ωB97M-V": -2.18}, "agreement": "The slab's 4 methods with dispersion agree on the sign, and span 0.33 eV, or 15% of r²SCAN+rVV10's value. RPBE, without dispersion, has the same sign as r²SCAN+rVV10.", "zero_point_term_to_add_eV": {"r²SCAN+rVV10": 0.02}}, {"quantity": "reaction energy to the lowest product found", "definition": "The energy of the same bond's splitting, to the lowest product of a separate search over sites and conformers, which a learned potential proposed and DFT relaxed. No path to that product was calculated. This case's series take this value. In it P94 is bonded to O82, F96 and F97; F95 is bonded to Hf84.", "eV": {"r²SCAN+rVV10": -3.06, "HSE06-D3(BJ)": -3.01, "rev-vdW-DF2": -2.67, "RPBE": -1.69, "ωB97M-V": -3.11}, "agreement": "The slab's 4 methods with dispersion agree on the sign, and span 0.44 eV, or 14% of r²SCAN+rVV10's value. RPBE, without dispersion, has the same sign as r²SCAN+rVV10."}], "rate_constants": {"about": "log₁₀ of rates in s⁻¹ over one saddle at one site, by harmonic transition-state theory. Each takes its method's energies, and r²SCAN+rVV10's quantum vibrations of the atoms that the zero-point terms cover, with those under 50 cm⁻¹ raised to that. The spread is that of the methods with dispersion. It isn't the whole error, since tunnelling, other paths, anharmonic motion and the other atoms' entropy are left out. None is given where a barrier is too low for the theory, or from a molecule that the method binds by under 3kT. They haven't been checked against measurements, and aren't rates of growth or etching.", "tables": [{"of": "From the gas over the saddle. It's for a free site and an ideal gas at 1 Torr, and holds while adsorbed molecules mostly desorb again. None is given where they would mostly fill the site.", "rates": [{"celsius": 600, "log10_per_second": {"r²SCAN+rVV10": null, "HSE06-D3(BJ)": 4.6, "rev-vdW-DF2": 3.9, "RPBE": -1.0, "ωB97M-V": null}}]}, {"of": "From the path's start over the saddle. The molecule can desorb instead, so this doesn't rank gases by how readily they react.", "rates": [{"celsius": 25, "log10_per_second": {"r²SCAN+rVV10": 10.5, "HSE06-D3(BJ)": 9.6, "rev-vdW-DF2": 9.7, "RPBE": null, "ωB97M-V": 10.0}, "spread_in_decades": 0.9}, {"celsius": 250, "log10_per_second": {"r²SCAN+rVV10": 11.3, "HSE06-D3(BJ)": 10.7, "rev-vdW-DF2": 10.8, "RPBE": null, "ωB97M-V": 11.0}, "spread_in_decades": 0.6}, {"celsius": 600, "log10_per_second": {"r²SCAN+rVV10": 11.7, "HSE06-D3(BJ)": 11.4, "rev-vdW-DF2": 11.4, "RPBE": null, "ωB97M-V": 11.5}, "spread_in_decades": 0.3}]}, {"of": "Backwards from the path's end over the saddle.", "rates": [{"celsius": 25, "log10_per_second": {"r²SCAN+rVV10": -11.6, "HSE06-D3(BJ)": -12.7, "rev-vdW-DF2": -10.2, "RPBE": -13.0, "ωB97M-V": -12.3}, "spread_in_decades": 2.5}, {"celsius": 250, "log10_per_second": {"r²SCAN+rVV10": -1.5, "HSE06-D3(BJ)": -2.2, "rev-vdW-DF2": -0.7, "RPBE": -2.3, "ωB97M-V": -1.9}, "spread_in_decades": 1.5}, {"celsius": 600, "log10_per_second": {"r²SCAN+rVV10": 3.9, "HSE06-D3(BJ)": 3.5, "rev-vdW-DF2": 4.4, "RPBE": 3.4, "ωB97M-V": 3.6}, "spread_in_decades": 0.9}]}]}, "states": {"about": "All of these are r²SCAN+rVV10's, unless a key names another method. An atom's number is its place in the cell, and a bonded neighbour is any atom within about 1.3 times the sum of the covalent radii, which at a saddle can be a mere contact. Energies count from the surface before the step, with any arriving gas far away. An imaginary wavenumber is from DFT's curvature along a direction that the optimiser's model gave, so its size is a lower limit. A slab's gap and edges are those of the whole thin slab at its k-points, surface states and underside included, so they aren't the material's own. Where a molecule has no bound empty level, its LUMO is a state of its box. The dipole is the whole cell's, and is positive where its positive end is on top.", "in_order": [{"state": "the surface before the step", "is": "a minimum", "bonded_neighbours_Å": {"O72": "Hf55 1.97, Hf74 2.01", "Hf79": "O51 1.97, O65 2.06, O75 2.07, O78 2.09, O53 2.17, O81 2.52"}, "bader_charges_e": {"O72": -1.3, "Hf79": 2.65}, "gap_eV": {"r²SCAN+rVV10": 4.29, "HSE06-D3(BJ)": 5.35}, "band_edges_from_the_vacuum_eV": {"r²SCAN+rVV10": {"highest_filled": -7.09, "lowest_empty": -2.8}, "HSE06-D3(BJ)": {"highest_filled": -7.79, "lowest_empty": -2.43}}, "dipole_e_Å": -0.37}, {"state": "the arriving gas", "is": "a molecule of PF₃", "lengths_Å": {"F95–P94": 1.57}, "bonded_neighbours_Å": {"P94": "F95 1.57, F97 1.57, F96 1.57", "F95": "P94 1.57"}, "bader_charges_e": {"P94": 2.46, "F95": -0.82}, "homo_lumo_gap_eV": {"r²SCAN+rVV10": 7.1, "HSE06-D3(BJ)": 8.03}}, {"state": "the path's start", "is": "a minimum", "energy_eV": -0.87, "lengths_Å": {"F95–P94": 1.7, "Hf79–F95": 2.23, "O72–P94": 2.3}, "bonded_neighbours_Å": {"O72": "Hf55 2.01, Hf74 2.05", "Hf79": "O51 1.97, O75 2.06, O65 2.10, O78 2.11, O53 2.16, O81 2.67, F95 2.23", "P94": "F97 1.58, F96 1.59, F95 1.70", "F95": "P94 1.70, Hf79 2.23"}, "bader_charges_e": {"O72": -1.3, "Hf79": 2.69, "P94": 2.4, "F95": -0.83, "sum over the atoms from the gas": -0.08}, "gap_eV": {"r²SCAN+rVV10": 4.29, "HSE06-D3(BJ)": 5.37}, "dipole_e_Å": -0.35}, {"state": "the saddle", "is": "a saddle", "energy_eV": -0.76, "lengths_Å": {"F95–P94": 1.95, "Hf79–F95": 2.08, "O72–P94": 1.79}, "imaginary_wavenumber_per_cm": 110, "bonded_neighbours_Å": {"O72": "P94 1.79, Hf74 2.10, Hf55 2.12", "Hf79": "O51 1.98, O75 2.04, O78 2.12, O65 2.14, O53 2.17, F95 2.08", "P94": "F96 1.63, F97 1.65, F95 1.95, O72 1.79", "F95": "P94 1.95, Hf79 2.08"}, "bader_charges_e": {"O72": -1.41, "Hf79": 2.71, "P94": 2.32, "F95": -0.76, "sum over the atoms from the gas": -0.08}, "gap_eV": {"r²SCAN+rVV10": 4.14, "HSE06-D3(BJ)": 5.2}, "dipole_e_Å": -0.52, "other_bonds_since_the_reactants": "Hf55–F97 formed"}, {"state": "the path's end", "is": "a minimum", "energy_eV": -2.16, "lengths_Å": {"F95–P94": 2.77, "Hf79–F95": 1.94, "O72–P94": 1.62}, "bonded_neighbours_Å": {"O72": "P94 1.62, Hf55 2.18, Hf74 2.19", "Hf79": "F95 1.94, O51 2.00, O75 2.05, O78 2.13, O53 2.19, O65 2.23", "P94": "F97 1.59, F96 1.60, O72 1.62", "F95": "Hf79 1.94"}, "bader_charges_e": {"O72": -1.51, "Hf79": 2.71, "P94": 2.42, "F95": -0.74, "sum over the atoms from the gas": 0.02}, "gap_eV": {"r²SCAN+rVV10": 4.29, "HSE06-D3(BJ)": 5.38}, "dipole_e_Å": -0.5}]}, "structures": {"about": "Positions in Å of the reacting groups and the atoms that hold them, with the vacuum along +z. The minima and saddles are r²SCAN+rVV10's. The slab is periodic in its plane, so two bonded atoms may be printed a cell apart.", "the path's start": "O51 3.76 2.97 14.63; O53 -0.09 3.11 14.20; Hf55 5.07 4.24 15.79; O65 2.01 4.15 13.19; O72 4.60 2.90 17.21; Hf74 4.95 1.10 16.30; O75 1.53 1.24 15.07; O78 0.88 5.00 15.79; Hf79 1.87 3.27 15.10; O81 3.42 5.38 15.58; P94 2.89 3.05 18.75; F95 2.00 2.94 17.30; F96 1.53 3.28 19.55; F97 3.21 4.59 18.62", "the saddle": "O51 3.78 2.96 14.70; O53 -0.10 3.10 14.22; Hf55 5.10 4.32 15.80; O65 2.02 4.10 13.19; O72 4.62 2.90 17.30; Hf74 4.92 1.09 16.26; O75 1.51 1.19 15.06; O78 0.94 5.00 15.76; Hf79 1.86 3.21 15.13; O81 3.51 5.48 15.45; P94 3.51 3.51 18.56; F95 2.25 2.99 17.17; F96 2.19 4.36 19.00; F97 4.17 4.96 18.12", "the path's end": "O51 3.78 2.97 14.78; O53 -0.11 3.10 14.25; Hf55 5.12 4.37 15.74; O65 2.03 4.09 13.19; O72 4.84 2.99 17.40; Hf74 4.90 1.13 16.23; O75 1.51 1.16 15.03; O78 0.95 5.03 15.75; Hf79 1.84 3.17 15.22; O81 3.57 5.55 15.51; P94 4.25 3.37 18.86; F95 2.13 2.97 17.12; F96 3.83 4.87 18.49; F97 5.63 3.77 19.55"}, "notes_on_the_results": {"doubts": ["DFT also followed a path whose top lies 0.41 eV lower. It was passed over for a side reaction or for its product, so there may be an easier way."]}, "run_times": ["search for the step's paths with the learned potential PET-MAD and D3(BJ) (97 atoms): 3,773 s on 16 vCPUs (AMD EPYC).", "starts for a second search with the learned potential PET-MAD and D3(BJ) (97 atoms): 555 s on 8 vCPUs (AMD EPYC).", "searches for saddles and their ends with a learned potential, and not DFT (97 atoms): 68 s on one shared H100.", "single points on a second search's paths with the learned potential PET-MAD and D3(BJ) (97 atoms): 122 s on 4 vCPUs (AMD EPYC).", "r²SCAN+rVV10 relaxation, with the learned potential PET-MAD choosing the steps, 9 runs (93 to 97 atoms): 53 to 159 s each on 16 vCPUs (AMD EPYC 9755, Intel Xeon, Intel Xeon 6975P-C).", "r²SCAN+rVV10 single point, with a search for lower electronic states, 12 runs (93 to 97 atoms): 117 to 428 s each on 16 vCPUs (AMD EPYC, AMD EPYC 9755, Intel Xeon, Intel Xeon 6975P-C, Intel Xeon Platinum 8488C).", "r²SCAN+rVV10 relaxation of a molecule in the DFT code, with the learned potential PET-MAD choosing the steps (4 atoms): 31 s on 8 vCPUs (AMD EPYC).", "r²SCAN+rVV10 single point of a molecule in the DFT code, with a search for lower electronic states (4 atoms): 29 s on 8 vCPUs (AMD EPYC).", "r²SCAN+rVV10 search for saddles and their ends in the DFT code, with the learned potential PET-MAD choosing the steps (97 atoms): 1,040 s on 16 vCPUs (Intel Xeon).", "rev-vdW-DF2 single point, with a search for lower electronic states, 2 runs (93 to 97 atoms): 79 to 146 s each on 16 vCPUs (Intel Xeon, Intel Xeon 6975P-C).", "RPBE single point, with a search for lower electronic states, 2 runs (93 to 97 atoms): 48 to 53 s each on 16 vCPUs (AMD EPYC, Intel Xeon 6975P-C).", "HSE06-D3(BJ) single point, with a search for lower electronic states (97 atoms): 23 s on one H100.", "ωB97M-V single point, with a search for lower electronic states (97 atoms): 52 s on one H100.", "rev-vdW-DF2 single point of a molecule in the DFT code, with a search for lower electronic states (4 atoms): 20 s on 8 vCPUs (AMD EPYC).", "RPBE single point of a molecule in the DFT code, with a search for lower electronic states (4 atoms): 9 s on 8 vCPUs (AMD EPYC).", "HSE06-D3(BJ) single point of a molecule in the DFT code, with a search for lower electronic states (4 atoms): 22 s on 8 vCPUs (AMD EPYC).", "ωB97M-V single point of a molecule in the DFT code, with a search for lower electronic states (4 atoms): 47 s on 8 vCPUs (AMD EPYC).", "HSE06-D3(BJ) single point, with a search for lower electronic states (93 atoms): 1,433 s on 16 vCPUs (Intel Xeon).", "ωB97M-V single point, with a search for lower electronic states (93 atoms): 1,621 s on 16 vCPUs (AMD EPYC).", "rev-vdW-DF2 single points on 3 structures in the DFT code, with a search for lower electronic states (97 atoms): 1,281 s on 16 vCPUs (Intel Xeon).", "RPBE single points on 3 structures in the DFT code, with a search for lower electronic states (97 atoms): 297 s on 16 vCPUs (Intel Xeon).", "HSE06-D3(BJ) single points on 3 structures in the DFT code, with a search for lower electronic states (97 atoms): 84 s on one H100.", "ωB97M-V single points on 3 structures in the DFT code, with a search for lower electronic states (97 atoms): 164 s on one H100.", "r²SCAN+rVV10 force constants by finite differences in the DFT code, 4 runs (93 to 97 atoms): 776 to 2,672 s each on 16 vCPUs (AMD EPYC, Intel Xeon, Intel Xeon 6975P-C).", "r²SCAN+rVV10 force constants by finite differences in the DFT code (4 atoms): 97 s on 8 vCPUs (AMD EPYC)."]}